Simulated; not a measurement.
{"formula": "TiSnO3", "space_group": "R-3", "property": "large polarons", "method": {"name": "r²SCAN+rVV10, by Fröhlich's model and Feynman's solution of it, from the band masses, the Born charges and the vibrations at Γ, with the response to a field in r²SCAN", "program": "dft", "known_error": "In our tests on six simple semiconductors and halides, the electrons' coupling lay within 20% of the value that follows from measurements in five (listed by Devreese, arXiv:cond-mat/0004497) and was half of it in CuCl (whose measured phonon we took from memory), and holes, edges of d or f bands and compounds of Pb, Bi or Po weren't tested."}, "notes": ["Spin–orbit coupling is left out. Where the edge is made of the p, d or f levels of Sn, it can change a mass severalfold, and the other values change with the mass.", "Masses are in electron masses, at the polar phonons' energy from each band edge, and α is the Fröhlich coupling. The model leaves out short-range forces, which can trap a carrier whatever its α.", "Here k is in the reciprocal vectors of the cell that is given.", "The remaining notes are on the crystal's structure and ground state.", "The gap in r²SCAN+rVV10 is typically 20 to 30% too narrow, by our tests."], "caution": "Some of these results are doubtful; see the notes after them.", "values": {"electron_frohlich_coupling": null, "electron_polaron_binding_meV": null, "electron_polaron_mass_m_e": null, "hole_frohlich_coupling": 1.19, "hole_polaron_binding_meV": 87, "hole_polaron_mass_m_e": 0.55, "mean_longitudinal_polar_phonon_meV": 73}, "structure": {"cell": {"a": 5.062, "c": 20.54}, "sites": [["Ti", "6c", 0, 0, 0.1701], ["Sn", "6c", 0, 0, 0.393], ["O", "18f", 0.0012, 0.3555, 0.5519]], "relaxed_in": "r²SCAN+rVV10", "starting_structure": "a calculated one from the Materials Project"}, "ground_state": {"method": "r²SCAN+rVV10", "program": "dft", "energy_above_hull_meV_per_atom": 27, "magnetic_order": "none"}, "notes_on_the_results": {"notes": ["ε∞ is 5.72 and ε₀ is 22.8, and 1/ε∞ − 1/ε₀, as a mean over directions, is 0.128. The longitudinal polar modes that screen most lie between 41 and 91 meV.", "Electrons, at a point near k = (0.44, 0.05, 0.03): the conductivity mass is 1.5, and α uses ⟨√m⟩² = 2.1. Summed over the polar modes, α is 2.57, and with a mean phonon of 73 meV the length √(ħ/2mω) is 5.0 Å. That is only a few atomic spacings, so the model's values are rough, and the carrier may well trap itself and hop. The polaron is bound by 195 meV, and its mass is 2.9. With the band's anisotropy, the coupling is taken to add to the polaron's mass as α = 3.00 would in a round band. By direction and band, the masses run from about 0.92 to 9.6 or more, so one mass stands for them only roughly. None of these numbers for the electrons counts as a value, since in r²SCAN+rVV10 another valley at a point near k = (0.22, 0.39, 0.35), or a flat stretch of the band, lies within 0.05 eV of their edge, and the model leaves that out.", "Holes, at Γ: the conductivity mass is 0.44, and α uses ⟨√m⟩² = 0.45. Summed over the polar modes, α is 1.19, and with a mean phonon of 73 meV the length √(ħ/2mω) is 10.8 Å. The polaron is bound by 87.5 meV, and its mass is 0.55.", "With so narrow a calculated gap, ε∞ and a light band's mass can be far off, and the polarons' values with them."]}, "run_times": {"this_property": ["r²SCAN+rVV10 finite-difference Γ-point phonons with their ground state (10 atoms, 108 k-points): 4.7 min on 16 vCPUs (AMD EPYC).", "r²SCAN DFPT permittivity and Born charges with their ground state (10 atoms, 108 k-points, 144-point k-mesh for the field's response in a reduced basis): 91 s on 16 vCPUs (AMD EPYC).", "r²SCAN+rVV10 single point with band energies (10 atoms, 81 k-points, bands at 393 k-points): 15 s on 16 vCPUs (AMD EPYC).", "r²SCAN+rVV10 single point with band energies, 4 runs (10 atoms, 81 k-points): from 8 s (bands at 15 k-points) to 11 s (bands at 1 k-point) on 4 vCPUs (AMD EPYC), summing to 37 s.", "Together these used 1.8 vCPU-hours."]}}